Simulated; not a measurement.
{"formula": "LaBN2", "space_group": "P-1", "property": "large polarons", "method": {"name": "r²SCAN, by Fröhlich's model and Feynman's solution of it, from the band masses, the Born charges and the vibrations at Γ", "program": "dft", "known_error": "In our tests on six simple semiconductors and halides, the electrons' coupling lay within 20% of the value that follows from measurements in five (listed by Devreese, arXiv:cond-mat/0004497) and was half of it in CuCl (whose measured phonon we took from memory), and holes, edges of d or f bands and compounds of Pb, Bi or Po weren't tested."}, "notes": ["Masses are in electron masses, at the polar phonons' energy from each band edge, and α is the Fröhlich coupling. The model leaves out short-range forces, which can trap a carrier whatever its α.", "Here k is in the reciprocal vectors of the cell that is given.", "The remaining notes are on the crystal's structure and ground state.", "The gap in r²SCAN is typically 20 to 30% too narrow, by our tests."], "values": {"electron_frohlich_coupling": 2.42, "electron_polaron_binding_meV": 148, "electron_polaron_mass_m_e": 2.9, "hole_frohlich_coupling": 2.14, "hole_polaron_binding_meV": 129, "hole_polaron_mass_m_e": 2.6, "mean_longitudinal_polar_phonon_meV": 58}, "structure": {"cell": {"a": 6.613, "b": 6.929, "c": 7.817, "alpha": 105.95, "beta": 90.6, "gamma": 115.89}, "sites": [["La", "2i", 0.0332, 0.2826, 0.0782], ["La", "2i", 0.0394, 0.2852, 0.5627], ["La", "2i", 0.4436, 0.1629, 0.7979], ["B", "2i", 0.2342, 0.0809, 0.2744], ["B", "2i", 0.3984, 0.7095, 0.8269], ["B", "2i", 0.3987, 0.7215, 0.5143], ["N", "2i", 0.0125, 0.0169, 0.7516], ["N", "2i", 0.2625, 0.5909, 0.3402], ["N", "2i", 0.2665, 0.5548, 0.9212], ["N", "2i", 0.2723, 0.7149, 0.6709], ["N", "2i", 0.3535, 0.1401, 0.4559], ["N", "2i", 0.356, 0.1314, 0.1218]], "relaxed_in": "r²SCAN", "starting_structure": "a measured one from the Crystallography Open Database"}, "ground_state": {"method": "r²SCAN", "program": "dft", "energy_above_hull_meV_per_atom": 0, "magnetic_order": "none"}, "notes_on_the_results": {"notes": ["ε∞ is 6.25 and ε₀ is 20.7, and 1/ε∞ − 1/ε₀, as a mean over directions, is 0.112. The longitudinal polar modes that screen most lie between 37 and 152 meV. One mean stands for them only roughly.", "Electrons, at the zone-boundary point k = (0.5, −0.5, 0.5): the conductivity mass is 1.6, and α uses ⟨√m⟩² = 1.9. Summed over the polar modes, α is 2.42, and with a mean phonon of 59 meV the length √(ħ/2mω) is 5.8 Å. That is only a few atomic spacings, so the model's values are rough, and the carrier may well trap itself and hop. The polaron is bound by 148 meV, and its mass is 2.9. With the band's anisotropy, the coupling adds to the polaron's mass, to first order, as α = 2.99 would in a round band. By direction and band, the masses run from about 0.81 to 7.0 or more, so one mass stands for them only roughly. Another valley at Γ, 0.11 eV further from the gap, is left out.", "Holes, at a point near k = (−0.42, 0.11, 0.41): the conductivity mass is 1.7, and α uses ⟨√m⟩² = 1.5. Summed over the polar modes, α is 2.14, and with a mean phonon of 59 meV the length √(ħ/2mω) is 6.7 Å. The polaron is bound by 129 meV, and its mass is 2.6. Another valley at Γ, 0.07 eV further from the gap, is left out.", "Each band within 0.12 eV of an edge is calculated out to 0.4 Å⁻¹ from it, and interpolated smoothly between the calculated directions. The conductivity mass is from the carriers' mean squared speed in those bands, by Boltzmann's weights. Their kT is set to two fifths of the phonons' energy, so that a parabolic band's current would be carried at that energy.", "For the coupling and the range of masses, a band is taken as a parabola in each direction, which understates α and the polaron's mass where it flattens further out. Where it doesn't reach the phonons' energy, the parabola is fitted where it comes nearest to that, and is rough. In the coupling, a split-off band counts by its Boltzmann factor at 300 K, or is left out if it's over 0.04 eV away and flat in some direction. A polaron's mass is the conductivity mass times the factor that Feynman's whole solution gives for the ellipsoid that best fits its band.", "The remaining notes are on the crystal's structure and ground state.", "An estimate puts this formula's other structure higher. It rests on a stored DFT result in the DFT code's r²SCAN+rVV10, shifted by a fit to the scale of the DFT code's r²SCAN. Only the shift depends on a structure that a learned potential relaxed."]}, "run_times": {"this_property": ["r²SCAN DFPT Γ-point phonons, permittivity and Born charges with their ground state (24 atoms, 48 k-points, further k-points of its own for the field's response): 67 s on 16 vCPUs (AMD EPYC).", "r²SCAN single point with band energies, 5 runs (24 atoms, 48 k-points): from 8 s (bands at 7 k-points) to 39 s (bands at 393 k-points) on 16 vCPUs (AMD EPYC), summing to 94 s.", "Together these used 43 vCPU-minutes."]}}